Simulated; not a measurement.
{"formula": "Ti2Pd3Au", "space_group": "P4mm", "property": "relaxed structure and formation energy", "method": {"name": "r²SCAN", "program": "dft", "known_error": "On alloys and other crystals with few anions or none in our tests, it missed measured formation enthalpies by 0.05 eV per atom and volumes by 1.5% on average. Its competing phases and elements may have used any of our builds. Put on one zero, their energies agreed within 0.13 meV per atom in nine of ten, but about one magnetic run in fifty ended in another state."}, "notes": ["A learned potential took the relaxation's first steps, and DFT finished it. No distortion of lower symmetry was looked for, except any that an order of spins or orbitals brings, so the crystal may be unstable against one.", "The values with spin–orbit coupling rest on a further run, with no atom moved. All the others leave it out.", "The hull is built from a list of measured and predicted phases of these elements, in the same method. Most of those were relaxed by a learned potential and then loosely by DFT, which in a few left the potential's cell as it was.", "In our tests the cohesive energies of 22 transition metals missed by 0.4 eV per atom on average, and a compound carries its elements' errors in proportion.", "The states at the Fermi level are averaged over about 0.1 eV.", "A label such as Ti1 counts that element's sites, in the structure's order.", "The formation energy is relative to ω-Ti (lower in r²SCAN than its usual form), fcc Pd (ferromagnetic in r²SCAN, unlike the real metal; the moments lower that metal by about 10 meV per Pd atom) and fcc Au.", "Our list of phases has no other structure of this formula, so none was compared."], "structure": {"cell": {"a": 3.307, "c": 8.557}, "sites": [["Ti", "1a", 0, 0, 0], ["Ti", "1b", 0.5, 0.5, 0.4849], ["Pd", "1a", 0, 0, 0.3285], ["Pd", "1a", 0, 0, 0.6448], ["Pd", "1b", 0.5, 0.5, 0.1487], ["Au", "1b", 0.5, 0.5, 0.8274]], "relaxed_in": "r²SCAN", "before_relaxation": {"source": "a guess, made by putting other elements into another crystal's structure, and relaxing or resizing it with learned potentials", "space_group": "P4mm", "cell": {"a": 3.313, "c": 8.564}, "sites": [["Ti", "1a", 0, 0, 0], ["Ti", "1b", 0.5, 0.5, 0.4815], ["Pd", "1a", 0, 0, 0.3272], ["Pd", "1a", 0, 0, 0.6424], ["Pd", "1b", 0.5, 0.5, 0.147], ["Au", "1b", 0.5, 0.5, 0.8253]]}}, "values": {"formation_energy_eV_per_atom": -0.646, "energy_above_hull_meV_per_atom": 0, "cohesive_energy_eV_per_atom": 4.83, "band_gap_eV": 0.0, "states_at_fermi_level_per_eV_per_atom": 0.35, "unenhanced_sommerfeld_coefficient_mJ_per_K2_per_mol_of_atoms": 0.83, "density_g_per_cm3": 10.86, "volume_Å3_per_atom": 15.6, "magnetic_order": "none", "formation_energy_with_spin_orbit_eV_per_atom": -0.653, "band_gap_with_spin_orbit_eV": 0.0, "states_at_fermi_level_with_spin_orbit_per_eV_per_atom": 0.36, "dimensions_of_bonding": 3, "is_polar": true, "nearest_neighbours_Å": {"Ti–Pd": 2.66, "Pd–Pd": 2.71, "Pd–Au": 2.75}, "neighbours": {"Ti1": "6 Pd (4 at 2.66, 1 at 2.81 and 1 at 3.04 Å), 4 Au at 2.77 Å and 4 Ti at 3.31 Å", "Ti2": "9 Pd (4 at 2.69, 4 at 2.71 and 1 at 2.88 Å), 1 Au at 2.93 Å and 4 Ti at 3.31 Å", "Pd1": "5 Ti (4 at 2.69 and 1 at 2.81 Å) and 5 Pd (1 at 2.71 and 4 at 2.80 Å)", "Pd2": "1 Pd at 2.71 Å, 5 Ti (4 at 2.71 and 1 at 3.04 Å) and 4 Au at 2.81 Å", "Pd3": "5 Ti (4 at 2.66 and 1 at 2.88 Å), 1 Au at 2.75 Å and 4 Pd at 2.80 Å", "Au": "5 Pd (1 at 2.75 and 4 at 2.81 Å), 5 Ti (4 at 2.77 and 1 at 2.93 Å) and 4 Au at 3.31 Å"}, "lowest_mixture_of_other_formulas": [{"formula": "TiPdAu", "space_group": "I4mm", "share_of_atoms": 0.5, "formation_energy_eV_per_atom": -0.63, "structure_is_from": "Alexandria"}, {"formula": "TiPd2", "space_group": "Immm", "share_of_atoms": 0.5, "formation_energy_eV_per_atom": -0.649, "structure_is_from": "the Materials Project"}], "energy_above_that_mixture_meV_per_atom": -6}, "notes_on_the_results": {"notes": ["The relaxed crystal is itself among the listed phases, one built by analogy with a form of Hf₂Pd₃Au.", "No lower state came from starting with parallel spins."]}, "run_times": {"relaxation_and_ground_state": ["The learned potential PET-MAD, first guess at the structure, which DFT may not use (6 atoms): 10 s on 4 vCPUs (AMD EPYC).", "r²SCAN single point, 5 runs (6 atoms): from 7 s (324 k-points, light settings) to 15 s (968 k-points) on 4 vCPUs (AMD EPYC), summing to 49 s.", "r²SCAN relaxation (6 atoms, 384 k-points, 4 steps): 13 s on 4 vCPUs (AMD EPYC).", "r²SCAN single point with band energies (6 atoms, 432 k-points, bands at 234 k-points): 27 s on 4 vCPUs (AMD EPYC).", "r²SCAN single point with density of states (6 atoms, 216 k-points, 1,728-point k-mesh for the density of states): 17 s on 4 vCPUs (AMD EPYC).", "r²SCAN+SOC single point with density of states (6 atoms, 216 k-points, 1,728-point k-mesh for the density of states): 17 s on 16 vCPUs (AMD EPYC).", "Together these used 12 vCPU-minutes."]}}